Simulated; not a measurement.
{"formula": "La2Ir", "space_group": "Pnma", "property": "optical response and colour of a metal", "method": {"name": "r²SCAN", "program": "dft", "known_error": "In our tests on 21 metals, its reflectance near 633 nm missed the measured one by 4 percentage points in the median, but by 19 to 28 in copper, TiN and AuAl₂, and in an earlier test by 38 in VN."}, "notes": ["The spectrum is that of independent particles, without local fields or spin–orbit coupling. The free electrons' damping isn't calculated, but taken as 0.1 eV. The transitions between bands are smeared by 0.1 eV, and their lifetimes, which would smooth peaks and dips, are left out.", "A reflectance is a flat surface's at normal incidence, and the colour is that of its mirror reflection in daylight. They and ε are means over polarisations. The film is free-standing and has that mean ε, and the sunlight is AM1.5G. The sphere is far smaller than the wavelength, and a value for a range is a mean over photon energy. The dip is the lowest clear local minimum from 390 to 750 nm, and its place is only rough.", "r²SCAN misplaces the f levels of La, so the transitions from or to them are unreliable.", "The lowest plasmon is taken as the first energy at which ε₁ rises through zero with an ε₂ under 2, or under 5 if that zero is sharp. The strongest peak of energy loss can lie far higher. Over 8 eV ε₁ often grazes zero, so the plasmon can be many eV wide, and another zero could have counted. Its energy hasn't been tested against measurement."], "values": {"unscreened_plasma_energy_of_free_electrons_eV": 2.9, "least_unscreened_plasma_energy_over_polarisations_eV": 2.53, "polarisation_of_plasmon_and_onset": "along b", "lowest_plasmon_eV": 10.66, "interband_onset_eV": null, "reflectance_percent": {"450 nm": 47, "550 nm": 43, "633 nm": 43, "650 nm": 44}, "permittivity_at_633_nm": {"ε1": 3.9, "ε2": 14}, "dip_in_reflectance": {"wavelength_nm": 560, "reflectance_percent": 43}, "interband_ε2": {"0.5 eV": 59, "0.75 eV": 41, "1 eV": 29, "1.25 eV": 24, "1.5 eV": 19, "2 eV": 14, "3 eV": 16, "5 eV": 9.0}, "colour_CIELAB": {"L*": 72, "a*": 1, "b*": -4, "C*": 4}, "sunlight_absorbed_by_an_opaque_piece_percent": 48, "daylight_through_a_10_nm_film_percent": 30, "width_of_hyperbolic_range_eV": 0.0, "absorption_of_a_small_sphere_in_water_um2_per_um3": {"400 to 700 nm": 14, "700 to 1350 nm": 6.7}, "mean_interband_ε2_from_800_to_2500_nm": 32}, "structure": {"cell": {"a": 7.321, "b": 5.233, "c": 8.87}, "sites": [["La", "4c", -0.004, 0.25, 0.1591], ["La", "4c", 0.3724, 0.25, 0.8956], ["Ir", "4c", 0.2529, 0.25, 0.561]], "relaxed_in": "r²SCAN", "starting_structure": "a calculated one from the Alexandria database"}, "ground_state": {"method": "r²SCAN", "program": "dft", "energy_above_hull_meV_per_atom": 5, "magnetic_order": "none"}, "notes_on_the_results": {"notes": ["The free electrons' plasma energy is 2.90 eV (2.7 along a, 3.4 along b and 2.5 along c). The plasmon is given for light polarised along b, where the crystal conducts best. That polarisation's ε₁ first rises through zero at 1.49 eV, but with an ε₂ of 14 that is too damped to count as a plasmon. The lowest zero that is sharp, or has little loss, is the plasmon at 10.66 eV.", "Up to 8 eV, the mean ε₂ of the transitions between bands has a local peak of 17 at 2.6 eV. For light polarised along b, the ε₂ of the transitions between bands is already over 1 at 0.3 eV, the lowest energy that is looked at, so no onset is given. A clear window, in which it stays under 1 just above the plasmon, is looked for only where the plasmon lies under 5 eV.", "At 633 nm, depending on the polarisation, it reflects 46% along a, 42% along b and 43% along c, a contrast of 4 points.", "The absorption of a small sphere of it in water has no strong, clear peak between 0.5 and 5 eV, but rises to 59 μm² per μm³ by 5 eV. The sphere's plasmon needs ε₁ near −3.5 and a small ε₂.", "From 1.02 eV to 1.86 eV, ε₁ is negative for one polarisation and positive for another, and that is the widest of several such stretches. But to count as hyperbolic it has to be larger in size than ε₂ in both, and no such range is 0.05 eV wide. Within that stretch it comes nearest at 1.74 eV, where ε is −3.2 + 18i along a, 1.8 + 14i along b and 2.9 + 16i along c.", "The remaining notes are on the crystal's structure and ground state.", "The crystal lies 5 meV per atom above another structure of this formula, one from Alexandria in space group Pnma too but with its atoms arranged differently."]}, "run_times": {"this_property": ["r²SCAN single point with independent-particle optics (12 atoms, 200 k-points, 100-point k-mesh for the optics, 289 bands, k·p interpolation between the k-points): 5.0 min on 4 vCPUs (Intel Xeon)."]}}